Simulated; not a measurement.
{"formula": "BiIn2Se4", "space_group": "P4/nnc", "property": "refractive index and optical absorption", "method": {"name": "r²SCAN with spin–orbit coupling, by independent particles, with the shift that would give HSE06's gap without the coupling, and without excitons, local fields or phonons", "program": "dft", "known_error": "In our tests it missed 15 measured gaps of compounds of Tl, Pb or Bi by 0.4 eV on average, mostly too low, and eight refractive indices were 4% too high."}, "notes": ["Each transition is smeared by 0.1 eV, which limits how well an onset is placed.", "The remaining notes are on the crystal's structure and ground state.", "Without spin–orbit coupling, the gap in r²SCAN+rVV10 of a compound of Pb, Bi or Po can be far wider than the real one, as it is in PbTe and Bi₂Te₃.", "With spin–orbit coupling a gap in r²SCAN+rVV10 is usually too narrow, so it needn't be nearer the real one than the gap without."], "caution": "Some of these results are doubtful; see the notes after them.", "values": {"refractive_index_at_long_wavelengths": 2.91, "electronic_permittivity": 8.48, "refractive_index_at_589_nm": 3.84, "refractive_index_at_589_nm_by_polarisation": {"across c": 3.91, "along c": 3.7}, "birefringence_at_long_wavelengths": 0.106, "birefringence_at_589_nm": 0.212, "abbe_number": null, "onset_of_direct_absorption_at_1_per_μm_eV": 2.08, "onset_above_band_gap_eV": 0.27, "onset_of_direct_absorption_at_10_per_μm_eV": 2.14, "direct_absorption_at_589_nm_per_μm": 6.4, "efficiency_of_an_ideal_solar_cell_0.5_μm_thick_by_direct_absorption_percent": 17.7}, "structure": {"origin_choice": 2, "cell": {"a": 7.837, "c": 13.611}, "sites": [["Bi", "4e", 0.25, 0.25, 0.1322], ["In", "4c", 0.25, 0.75, 0.75], ["In", "4d", 0.25, 0.75, 0], ["Se", "16k", 0.064, 0.5789, 0.1257]], "relaxed_in": "r²SCAN+rVV10", "starting_structure": "a guess, made by putting other elements into another crystal's structure, and relaxing or resizing it with learned potentials"}, "ground_state": {"method": "r²SCAN+rVV10", "program": "dft", "energy_above_hull_meV_per_atom": 0, "magnetic_order": "none"}, "notes_on_the_results": {"notes": ["Every transition is moved up by 0.38 eV, which without the coupling would make the least direct gap 2.46 eV, as in HSE06. The coupling narrows r²SCAN's least direct gap by 0.38 eV, to 1.70 eV, which the shift makes 2.08 eV. It narrows r²SCAN's band gap by 0.48 eV, and the same change turns the 2.29 eV in HSE06 into 1.82 eV.", "The absorption at 589 nm is rough: near that height above the edge, a sum on this k-mesh without the coupling is up to 140% off the converged absorption. The absorption that is given below without the coupling is the converged one.", "Up to 9 eV, the mean ε₂, smoothed, has peaks of 4.9 at 2.3 eV and 12 at 4.6 eV.", "Light of 589 nm lies above the direct gap, so the index there is the real part of a complex one, which we haven't tested and which can change fast with the wavelength. The mean index rises by 0.0155 from 656 to 486 nm, for an Abbe number of 184.3, which doesn't count, since the crystal absorbs at or near those wavelengths.", "Sunlight (AM1.5G) offers 19.2 mA/cm² above the band gap of 1.82 eV, of which a film 500 nm thick on a mirror, with no reflection at its front, absorbs 12.8 by direct transitions. With only the radiative loss of a perfect absorber with that gap, a film's efficiency would be 17.7%.", "Without the coupling, by the same functional and shift, absorption would reach 1 per μm at 2.56 eV, which is 0.27 eV above its band gap of 2.29 eV; the index at 589 nm would be 3.23; a film's efficiency would be 10.4%.", "The remaining notes are on the crystal's structure and ground state.", "The ground state's band edges weren't searched for again with spin–orbit coupling, so its gap with that may be too wide."]}, "run_times": {"this_property": ["r²SCAN single point (28 atoms, 18 k-points): 26 s on 4 vCPUs (AMD EPYC).", "r²SCAN single point (28 atoms, 75 k-points): 13 s on 16 vCPUs (AMD EPYC).", "r²SCAN single point with band energies, 3 runs (28 atoms, 18 k-points): from 14 s (bands at 16 k-points) to 36 s (bands at 17 k-points) on 16 vCPUs (AMD EPYC), summing to 68 s.", "HSE06 single point with band energies (28 atoms, 18 k-points, bands at 2 k-points): 59 s on 32 vCPUs (AMD EPYC).", "r²SCAN+SOC single point with band energies (28 atoms, 18 k-points, with a search for the band edges over many further k-points): 51 s on 16 vCPUs (AMD EPYC).", "r²SCAN+SOC single point with independent-particle optics (28 atoms, 18 k-points, 486-point k-mesh for the optics, 292 empty bands): 1.9 h on 32 vCPUs (AMD EPYC).", "r²SCAN single point with independent-particle optics, 2 runs (28 atoms, 18 k-points, 146 empty bands): 6.6 min (486-point k-mesh for the optics) and 6.8 min on 16 vCPUs (AMD EPYC).", "Together these used 66 vCPU-hours."]}}